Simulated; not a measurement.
{"formula": "Zr2TlC", "space_group": "P6_3/mmc", "property": "plasma frequency and Fermi velocity", "method": {"name": "r²SCAN", "program": "The DFT code and BoltzTraP2 26.3.1", "known_error": "In our tests on 28 metals, its plasma frequencies missed the measured ones by 13% in the median and were mostly too high, most of all in the magnets Fe and FeSn, at 1.7 and 2.6 times the measured."}, "notes": ["BoltzTraP2 interpolated the bands from 120 irreducible k-points. The sums over the Fermi surface are at 300 K, without spin–orbit coupling. The plasma frequency is Drude's, unscreened. All electrons are taken to have one mean free path λ, which isn't calculated. Correlations that make electrons heavier are left out."], "structure": {"cell": {"a": 3.38, "c": 14.995}, "sites": [["Zr", "4f", "1/3", "2/3", 0.5819], ["Tl", "2c", "1/3", "2/3", 0.25], ["C", "2a", 0, 0, 0]], "relaxed_in": "r²SCAN", "starting_structure": "a calculated one from the Materials Project"}, "values": {"plasma_frequency_eV": 3.89, "rms_fermi_velocity_1e5_m_per_s": 6.17, "resistivity_times_mean_free_path_1e-16_ohm_m2": 21.3, "lowest_plasma_frequency_eV": 1.78, "highest_plasma_frequency_eV": 4.59, "resistivity_times_mean_free_path_along_best_axis_1e-16_ohm_m2": 15.8, "resistivity_times_mean_free_path_along_worst_axis_1e-16_ohm_m2": 71.5}, "ground_state": {"method": "r²SCAN", "program": "dft", "energy_above_hull_meV_per_atom": 0, "magnetic_order": "none"}, "notes_on_the_results": {"notes": ["The plasma frequency is 4.59 eV in the ab plane and 1.78 along c, with a root mean square of 3.89. On their own k-mesh, these sums have 0.28 states per eV and atom at the Fermi level.", "The resistivity times λ is 15.8 × 10⁻¹⁶ Ω m² in the ab plane and 71.5 along c, with a harmonic mean of 21.3."]}, "run_times": {"this_property": ["r²SCAN single point with band energies, 2 runs (8 atoms, 432 k-points): 13 s (bands at 72 k-points) and 14 s (bands at 120 k-points) on 4 vCPUs (AMD EPYC).", "r²SCAN single point with band energies (8 atoms, 432 k-points, bands at 320 k-points): 10 s on 16 vCPUs (AMD EPYC).", "BoltzTraP2, band interpolation and Boltzmann transport, 2 runs (8 atoms, 5 bands): 5 s (120 irreducible k-points) and 6 s (72 irreducible k-points) on 4 vCPUs (AMD EPYC).", "Together these used 5.2 vCPU-minutes."]}}